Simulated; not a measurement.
{"material": "Cu₅Sn₄ with Pd on 2 of 15 Cu sites", "family": "alloyed compounds of solder joints and wire bonds", "design": {"compound": "Cu5Sn4", "pad_additive": "Pd", "pad_percent": 10, "solder_additive": "none", "solder_percent": 30}, "formula": "Cu13Pd2Sn12", "started_from": "a structure of the plain compound from a list of calculated crystals, which a learned potential may have relaxed", "space_group_of_that_start": "C2", "method": "r²SCAN, at 0 K, with the cell and atoms relaxed and without spin–orbit coupling", "check_against_measurements": {"summary": "For plain compounds the change of volume passed its check against diffraction, where differences between two missed by 1.6 percentage points (root mean square, 106 crystals), or 2.1 for those of Fe and Co (19). So did an additive's effect on it in alloys without Fe or Co, missing by 0.8 in 10 series. The heat was compared with calorimetry on 52 crystals, and on 11 additions, whose effects it missed by 3.7 kJ for each mole of atoms, against a bar of 2.5, and the energy above rivals is unchecked.", "properties": {"change of volume": {"bar": "missed, with an error in an additive's effect of 1.01 percentage points in alloys with Fe or Co, the only ones that missed, against a bar of 1 and 1.7 for predicting no change", "least_change_taken_as_resolved": "2.2 percentage points"}, "heat of reaction": {"bar": "missed, with an error in a change of 11 kJ for each mole of atoms, against a bar of 8 and 27 for predicting no change", "least_change_taken_as_resolved": "11.1 kJ/mol of atoms"}}}, "warnings": "The compound is in the lowest of the ordered structures that were tried, which isn't always the one that is known, and it may form only when hot or under pressure. Most measured compounds of Cu, Ni, Fe and Co give out more heat than is calculated, so a positive heat needn't mean that one doesn't form. The rivals are the elements and a list of binary compounds, calculated in the same way, with no solid solutions or ternary compounds. Phonons aren't tested.", "volume_change_on_forming_from_the_solid_elements_percent": -6.37, "heat_of_formation_kJ_per_mole_of_atoms": -10.97, "energy_above_its_rivals_kJ_per_mole_of_atoms": 0.99, "rivals_lowest_mixture_by_shares_of_the_atoms": {"Cu": 0.185, "CuSn": 0.593, "PdSn2": 0.222}, "largest_move_of_an_atom_on_relaxing_angstrom": 0.09, "largest_strain_of_the_cells_shape_percent": 1.1, "passes_the_test_of_stability": true, "test_of_stability": "On relaxing, no atom moves by over 0.6 Å and the cell's shape strains by at most 12%. The crystal also lies at most 5 kJ for each mole of atoms above its rivals, or, if the compound without additives already lies above its own rivals, at most 5 kJ more than that.", "volume_cubic_angstrom_per_atom": 17.663, "density_g_per_cm3": 8.577, "structure_before_relaxing": {"cell_angstrom": [[7.3429, 0.0, 0.0], [-3.6715, 6.3702, 0.0], [0.0, -0.0975, 10.1925]], "symbols": ["Cu", "Cu", "Pd", "Cu", "Cu", "Cu", "Cu", "Cu", "Cu", "Cu", "Cu", "Cu", "Cu", "Pd", "Cu", "Sn", "Sn", "Sn", "Sn", "Sn", "Sn", "Sn", "Sn", "Sn", "Sn", "Sn", "Sn"], "fractional_positions": [[0.32092, 0.0, 0.0], [0.99669, 0.01742, 0.62337], [0.97927, 0.98258, 0.37663], [0.01099, 0.01463, 0.87467], [0.99636, 0.98537, 0.12533], [0.31417, 0.34015, 0.74992], [0.97402, 0.65985, 0.25008], [0.31176, 0.6496, 0.62294], [0.66216, 0.3504, 0.37706], [0.31354, 0.66648, 0.87472], [0.64706, 0.33352, 0.12528], [0.61927, 0.32064, 0.87464], [0.29863, 0.67936, 0.12536], [0.63184, 0.33773, 0.62374], [0.29411, 0.66227, 0.37626], [0.67828, 0.0, 0.0], [0.65138, 0.0, 0.5], [0.94821, 0.32586, 0.75032], [0.62235, 0.67414, 0.24968], [0.95553, 0.6417, 0.98057], [0.31383, 0.3583, 0.01943], [0.97472, 0.66263, 0.51998], [0.31209, 0.33737, 0.48002], [0.32224, 0.98054, 0.73048], [0.34171, 0.01947, 0.26952], [0.67141, 0.70163, 0.75017], [0.96978, 0.29837, 0.24983]]}, "structure_after_relaxing": {"cell_angstrom": [[7.3091, 0.0108, -0.0232], [-3.6452, 6.327, 0.0175], [-0.032, -0.0874, 10.3039]], "symbols": ["Cu", "Cu", "Pd", "Cu", "Cu", "Cu", "Cu", "Cu", "Cu", "Cu", "Cu", "Cu", "Cu", "Pd", "Cu", "Sn", "Sn", "Sn", "Sn", "Sn", "Sn", "Sn", "Sn", "Sn", "Sn", "Sn", "Sn"], "fractional_positions": [[0.31853, -0.00352, 0.00066], [0.99463, 0.01938, 0.63106], [0.97851, 0.98988, 0.37718], [0.00375, 0.01065, 0.87442], [0.99602, 0.98377, 0.11922], [0.30912, 0.34227, 0.7529], [0.9763, 0.65632, 0.24647], [0.31356, 0.65472, 0.62289], [0.66428, 0.35126, 0.3687], [0.31462, 0.66871, 0.87404], [0.64466, 0.32891, 0.12527], [0.61566, 0.31849, 0.88076], [0.30142, 0.67781, 0.12644], [0.6378, 0.33564, 0.62299], [0.30058, 0.66504, 0.37704], [0.67441, -0.00353, 0.00056], [0.64874, -0.00018, 0.50092], [0.95053, 0.33017, 0.75807], [0.62369, 0.67163, 0.24882], [0.95547, 0.64065, 0.98154], [0.31362, 0.35706, 0.01783], [0.98041, 0.66778, 0.5157], [0.31688, 0.34035, 0.48356], [0.31638, 0.98056, 0.7338], [0.33886, 0.0176, 0.26845], [0.66941, 0.69651, 0.74819], [0.97447, 0.30208, 0.24252]]}, "additives_sites": "One ordered arrangement, the lowest that the learned potential PET-MAD found on relaxing candidates. It also gave the starting volume.", "unused_percentage": "Where the design's additive is \"none\", nothing is added, and the percentage beside it has no effect.", "run_times": ["search of arrangements with the learned potential PET-MAD (27 atoms): 52 s on 16 vCPUs (AMD EPYC).", "r²SCAN relaxation of the cell (27 atoms): 814 s on 16 vCPUs (Intel Xeon).", "r²SCAN relaxation of the cell (27 atoms): 384 s on 60 vCPUs (AMD EPYC).", "r²SCAN bands in the DFT code (27 atoms): 103 s on 60 vCPUs (AMD EPYC)."]}